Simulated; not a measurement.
{"formula": "MgCd2Se2S", "space_group": "Cmc2_1", "property": "point defect", "of": {"defect": "Mg vacancy"}, "method": {"name": "r²SCAN+rVV10 supercell at one k-point, searched from several starting structures in PBEsol, corrected for its size, and set against HSE06's band edges", "program": "VASP 6.6.1, with our DFT code for the band edges and the permittivity, and pydefect 0.10.1 for the correction", "known_error": "This sort of defect wasn't checked systematically, but donors' levels deeper than 0.1 eV were 0.4 eV from measured ones on average, and anion vacancies' 0.6 eV, and localised holes were up to 0.8 eV too deep; formation energies were 0.5 eV off for Schottky and Frenkel pairs, nearly all in halides, and a like calculation of neutral oxygen vacancies was 0.8 eV off."}, "notes": ["Charges from +4 to −2 were calculated, in a supercell of 48 atoms whose images lie 10.0 Å apart. There, at one mean-value k-point, away from Γ, VASP relaxed 43 defect structures with PBEsol, and then, with r²SCAN+rVV10, the best at each charge that the defect held. A relaxation stops, often at its first step in the second functional, once it is predicted to gain under 4 meV more in the first or 8 meV in the second, and that gain is counted. One that runs out of steps may have up to 50 meV left. The size correction (after Kumagai and Oba) uses a static permittivity of 8.1 to 8.7 by axis.", "The remaining notes are on the crystal's structure and ground state.", "The gap in r²SCAN+rVV10 is typically 20 to 30% too narrow, by our tests."], "caution": "Some of these results are doubtful; see the notes after them.", "structure": {"cell": {"a": 12.679, "b": 7.286, "c": 6.844}, "sites": [["Mg", "4a", 0, 0.153, 0], ["Cd", "8b", 0.1608, 0.3266, 0.4818], ["Se", "8b", 0.1607, 0.327, 0.869], ["S", "4a", 0, 0.1538, 0.3571]], "relaxed_in": "r²SCAN+rVV10", "starting_structure": "a calculated one from the Alexandria database"}, "values": {"host_band_gap_eV": 2.46, "stable_charges": [2, 0, -1, -2], "transition_levels": [{"charges": "+2/0", "above_valence_band_eV": 0.71, "below_conduction_band_eV": 1.75}, {"charges": "0/-1", "above_valence_band_eV": null, "below_conduction_band_eV": null}, {"charges": "-1/-2", "above_valence_band_eV": 1.36, "below_conduction_band_eV": 1.11, "kind": "hole localised at the defect"}], "formation_energy_with_fermi_level_at_valence_band_top_eV": {"+4": 1.38, "+3": 1.0, "+2": 0.81, "+1": 1.79, "0": 2.23, "-1": 2.95, "-2": 4.31}, "formation_energy_with_fermi_level_in_mid_gap_eV": 1.72, "growth_for_these_energies": {"favours_the_defect": "most", "chemical_potentials_from_elements_at_0_K_eV": {"Mg": -3.28}, "in_equilibrium_with": ["the phases into which the crystal would decompose, in its place", "elemental Se", "solid CdSe from the Materials Project", "solid MgS from the Materials Project", "solid CdS from the Materials Project"]}, "opposite_growth": {"chemical_potentials_from_elements_at_0_K_eV": {"Mg": -1.49}, "in_equilibrium_with": ["the phases into which the crystal would decompose, in its place", "elemental Cd", "solid CdSe from the Materials Project", "solid MgSe from the Materials Project"], "adds_to_formation_energy_eV": 1.79}, "unpaired_electrons": {"+2": 0, "0": 0, "-1": 1, "-2": 0}, "capture_of_a_carrier": {"charge_before": -1, "captures": "electron", "zero_phonon_line_eV": 1.11, "relaxation_energy_eV": 0.47, "mean_phonon_energy_meV": 15, "huang_rhys_factor": 30.6, "classical_barrier_to_nonradiative_capture_eV": 0.21, "emission_peak_if_radiative_eV": 0.64, "emission_width_at_300_K_eV": 0.37}}, "ground_state": {"method": "r²SCAN+rVV10", "program": "our DFT code", "energy_above_hull_meV_per_atom": 42, "magnetic_order": "none"}, "notes_on_the_results": {"notes": ["Aligned by the mean electrostatic potential, HSE06's valence-band top lies 0.32 eV below r²SCAN+rVV10's, and its conduction-band bottom 0.19 eV above r²SCAN+rVV10's, whose gap is 1.95 eV with the supercell's settings. Unless it is said below, a deep level stays put while those edges move, so its depth changes by that edge's shift.", "The level (+2/0) takes more than one electron at once (negative U), and there the charge +1 lies 0.27 eV higher. The level (0/−1) isn't settled, since if the localised hole comes out too deep, it comes out too near the valence band. The crossing (0/−2) doesn't depend on that, and lies 1.04 eV above the valence-band top. At the level (−1/−2) the hole is localised on a single Se (one with 3 Cd neighbours). Its energy is taken from the orbital that it empties, in the distorted cell with that orbital filled, since r²SCAN would spread it out, and moves with the valence-band top from r²SCAN to HSE06.", "At a charge of −2, its 2 nearest S (at first 2.44 Å away) move about 0.05 Å inwards, and its 2 nearest Se (at first 2.56 Å away) move about 0.25 Å inwards. At a charge of 0, its 2 nearest S (at first 2.44 Å away) move about 0.1 Å inwards, and its 2 nearest Se (at first 2.56 Å away) move about 0.6 Å inwards, and two Se have formed a bond of 2.42 Å. At a charge of +2, one Se atom nearby moves 3.1 Å, into the empty site, and then has 2 S at 2.48 Å and 1 Se at 2.54 Å. At a charge of −1 the defect has the localised hole. 70% of its orbital is on one Se. The Se's 3 bonds to Cd, of 2.60 Å, lengthen by 0.09 Å. The Se moves 0.45 Å relative to those neighbours.", "At a charge of +4 it or the atoms near it can rearrange, but the best such structure that was found misses being stable by 0.56 eV where it comes nearest: one Se atom nearby moves 2.2 Å, into the empty site, and then has 1 S at 2.25 Å and 1 Se at 2.29 Å, while one other Se atom moves 1.9 Å towards the site, and 4 atoms have between them formed 2 S–Se bonds of 2.26 Å and 1 Se–Se bond of 2.29 Å.", "These energies put the crystal 42 meV per atom above its competing phases of other formulas, so it is taken as level with them, which narrows the chemical potentials' range or fixes them.", "At a charge of −1 the defect can capture an electron from the conduction-band bottom, which frees 1.11 eV. The atoms then move, by 6.9 amu^½ Å in mass-weighted distance, and give 0.47 eV to phonons, so the emission peaks at 0.64 eV. Of that relaxation, 0.09 eV is the correction for the cell's size, mostly for the ions' polarisation beyond it. The motion and its forces are only those within the cell. By the forces that set off that motion, the phonons' mean energy is 15 meV, and so the Huang–Rhys factor is 31. That makes the band 0.20 eV wide at half its height in the cold, and 0.37 eV at 300 K. The two states' parabolas cross 0.21 eV up, which is the classical barrier to capture without light. Any error in HSE06's gap passes into these energies. Stiff modes rule the phonons' mean energy, so the Huang–Rhys factor is a lower bound. In our tests in GaN, this method's emission peaks were 0.15 to 0.9 eV too low.", "At a charge of 0 at least one starting structure didn't settle, or rearranged the whole cell, and is left out. At a charge of 0 or above, the vacancy's holes can bond the anions around it in many ways. So further starting structures brought those anions together, or moved one towards the empty site. The most promising new structures, if any, were also relaxed in r²SCAN+rVV10, and count where it finds them clearly lower. A still lower one isn't ruled out.", "These numbers aren't settled, and are only for information. Counted from the valence-band top, the runs put the level (0/−1) at 0.72 eV.", "With the Fermi level less than 0.31 eV below the conduction-band bottom its energy is below zero, so it would form until it had pushed the Fermi level back.", "The size correction reaches 2.2 eV, so the energy at a charge of +4 is less sure. At a charge of +2 it has in effect become Se on Mg's site beside a vacancy of Se. No barrier to that change was calculated, so a plain vacancy may persist, with other levels. Only the nearest neighbours are listed, so longer bonds may be left out. HSE06 often makes so wide a gap too narrow, by a few tenths of an eV or, in the widest, by over 2 eV, so levels may lie further from one edge or both than is given, and one just inside the true gap may be missed. The edges' error also passes into the formation energies of charged states, and of those with a shallow or localised carrier."]}, "run_times": {"this_property": ["Our DFT code, r²SCAN single point, 2 runs (12 atoms): 14 s (36 k-points) and 30 s (120 k-points) on 4 vCPUs (AMD EPYC).", "Our DFT code, r²SCAN single point with band energies, 2 runs (12 atoms, 36 k-points): 13 s (bands at 4 k-points) and 38 s (bands at 55 k-points) on 4 vCPUs (AMD EPYC).", "Our DFT code, HSE06 single point with band energies (12 atoms, 36 k-points, bands at 1 k-point): 86 s on 16 vCPUs (AMD EPYC).", "Our DFT code, r²SCAN single point with band energies (12 atoms, 64 k-points, bands at 4 k-points): 12 s on 4 vCPUs (AMD EPYC 9R45).", "Our DFT code, r²SCAN DFPT Γ-point phonons, permittivity and Born charges with their ground state (12 atoms, 60 k-points, 5×5×5 k-mesh for the density and further k-points of its own for the field's response): 7.2 min on 4 vCPUs (Intel Xeon 6975P-C).", "pydefect, finite-size charge corrections, 48 runs: 2 to 3 s each on 4 vCPUs (AMD EPYC), summing to 1.9 min.", "Its runs, timed or not, include those on the perfect crystal, and any on an element, but not those behind its hull of competing phases."]}}